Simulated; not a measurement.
{"formula": "Ga2O3", "space_group": "C2/m", "property": "a dopant's or impurity's charge states, levels and formation energy", "of": {"defect": "As on O's site", "site": ["O", "4i", 0.4963, 0, 0.7562]}, "series": ["Guests on O's site in Ga2O3 (C2/m)", "As on O's site in different crystals"], "results": {"r²SCAN": {"method": {"name": "r²SCAN supercell at one k-point, searched from several starting structures in PBEsol, with more supplied afterwards, corrected for its size, and set against HSE06's band edges, with the energies of the states that are stable or nearly so from a larger supercell of 160 atoms", "program": "VASP 6.6.1 for the supercells and the alignment of the band edges, and our DFT code for the host's permittivities, gap in HSE06 and competing phases, with our own scripts for the search, the relaxations and the size correction", "known_error": "As it's run here, 23 levels of single acceptors were 0.20 eV from measured ones on average, or 48% of their mean depth, and mostly too deep. It gave no value for 1 more, which may be the harder ones. The tests of the method as it's run here weren't blind: the calculation, and our rules for which values count, were refined after results on those cases had been seen, though nothing was fitted to them. With earlier builds and no larger supercell, a blind test missed our pass mark on 15 acceptors, whose depths were 0.20 eV from measured ones on average (75% of the mean depth), and mostly too large. Formation energies were checked only for 8 interstitial 3d metals in Si, and were 0.43 eV (16%) from measured ones on average, and mostly too low.", "formation_energies": "They are VASP's, all lowered by 0.15 eV, which is our DFT code's difference from it on single points at a charge of +1, each with its own elements. That is because VASP's PAW files here are lighter. At a charge of +7 the shifted energy still lies about 0.27 eV above our DFT code's."}, "values": {"host_band_gap_in_HSE06_eV": 4.2, "stable_charges": [7, 5, 1, 0, -1], "transition_levels": [{"charges": "+7/+5", "above_valence_band_eV": 0.07, "below_conduction_band_eV": 4.13}, {"charges": "+5/+1", "above_valence_band_eV": 2.08, "below_conduction_band_eV": 2.12}, {"charges": "+1/0", "rests_on": "the carrier's orbital in the distorted cell without it, which avoids self-interaction", "above_valence_band_eV": 3.17, "below_conduction_band_eV": 1.03, "kind": "electron localised at the defect"}, {"charges": "0/-1", "above_valence_band_eV": null, "below_conduction_band_eV": null}], "formation_energy_with_fermi_level_at_valence_band_top_eV": {"+7": -7.49, "+5": -7.36, "+3": -3.03, "+2": -0.44, "+1": 0.96, "0": 4.12, "-1": 8.15}, "formation_energy_with_fermi_level_in_mid_gap_eV": 3.06, "growth_for_these_energies": {"favours_the_defect": "most", "chemical_potentials_from_elements_at_0_K_eV": {"As": 0.0, "O": -2.88}, "in_equilibrium_with": ["elemental As", "solid GaAs from the Materials Project"]}, "unpaired_electrons": {"+7": 0, "+5": 0, "+1": 0, "0": 1, "-1": 0}}, "bader_charges": {"method": "Bader's partition of r²SCAN's density in our DFT code, on VASP's structures and spins, in units of e. They are usually much smaller than formal charges.", "by_the_cell's_charge": {"+7": {"guest": 2.87, "atom_that_it_replaces": -1.33, "nearest_neighbours": [{"element": "O", "count": 5, "mean_charge": -1.25, "in_the_perfect_crystal": -1.33}]}, "+5": {"guest": 1.82, "atom_that_it_replaces": -1.33, "nearest_neighbours": [{"element": "O", "count": 3, "mean_charge": -1.27, "in_the_perfect_crystal": -1.33}]}, "+1": {"guest": -0.07, "atom_that_it_replaces": -1.33, "nearest_neighbours": [{"element": "Ga", "count": 3, "mean_charge": 1.75, "in_the_perfect_crystal": 1.98}, {"element": "O", "count": 1, "mean_charge": -1.25, "in_the_perfect_crystal": -1.33}]}, "−1": {"guest": -0.83, "atom_that_it_replaces": -1.33, "nearest_neighbours": [{"element": "Ga", "count": 3, "mean_charge": 1.62, "in_the_perfect_crystal": 1.98}]}}}, "second_code": {"method": "Our DFT code repeated the stable states in r²SCAN as single points on VASP's structures and spins, with its own PAW files and its own energies of the elements. It then searched each for a lower electronic state, with the spin free and the atoms held. The structures, the band edges, any change in a larger supercell and any hydrogen-like estimate are taken from the first calculation, so those aren't checked. For a localised carrier only the closed shell at its structure was repeated, since its energy is taken from that.", "levels_above_valence_band": {"(+7/+5)": {"VASP_eV": 0.07, "dft_eV": 0.13, "difference_as_percent_of_the_gap": 1.6}, "(+5/+1)": {"VASP_eV": 2.08, "dft_eV": 2.11, "difference_as_percent_of_the_gap": 0.8}, "(+1/0)": {"VASP_eV": 3.17, "dft_eV": 3.17, "difference_as_percent_of_the_gap": 0.2}}, "formation_energy_from_the_elements_in_mid_gap": {"VASP_eV": 6.08, "dft_eV": 5.94, "difference_as_percent": -2.4}, "search_by_charge": {"+7": "It found no state more than 0.05 eV lower.", "+5": "It found no state more than 0.05 eV lower.", "+1": "It found no state more than 0.05 eV lower.", "−1": "It found no state more than 0.05 eV lower."}}}, "HSE06": {"method": {"name": "HSE06 supercell at one k-point, with the atoms relaxed from where r²SCAN left them after a search in PBEsol, and from the structures that were supplied afterwards, and corrected for its size, with r²SCAN's changes of energy in a larger supercell of 160 atoms", "program": "Our DFT code, after the semilocal runs in VASP 6.6.1, with our own scripts for the search, the relaxations and the size correction", "known_error": "As it's run here, 22 levels of single acceptors were 0.12 eV from measured ones on average, or 29% of their mean depth. It gave no value for 2 more, which may be the harder ones. The tests of the method as it's run here weren't blind: the calculation, and our rules for which values count, were refined after results on those cases had been seen, though nothing was fitted to them."}, "values": {"host_band_gap_eV": 4.21, "stable_charges": [7, 5, 1, -1], "further_charges_may_be_stable": true, "transition_levels": [{"charges": "+7/+5", "above_valence_band_eV": 0.22, "below_conduction_band_eV": 3.98}, {"charges": "+5/+1", "above_valence_band_eV": 2.17, "below_conduction_band_eV": 2.04}, {"charges": "+1/-1", "above_valence_band_eV": 3.66, "below_conduction_band_eV": 0.54}]}}, "DD-RSH-CAM": {"method": {"name": "DD-RSH-CAM supercell at one k-point, with the atoms relaxed from where r²SCAN left them after a search in PBEsol, and from the structures that were supplied afterwards, and corrected for its size, with r²SCAN's changes of energy in a larger supercell of 160 atoms", "program": "Our DFT code, after the semilocal runs in VASP 6.6.1, with our own scripts for the search, the relaxations and the size correction", "known_error": "As it's run here, 20 levels of single acceptors were 0.53 eV from measured ones on average, or 122% of their mean depth, and mostly too deep. We count that as a miss. It gave no value for 4 more, which may be the harder ones. The tests of the method as it's run here weren't blind: the calculation, and our rules for which values count, were refined after results on those cases had been seen, though nothing was fitted to them."}, "values": {"host_band_gap_eV": 5.72, "stable_charges": [7, 5, 1, -1], "further_charges_may_be_stable": true, "transition_levels": [{"charges": "+7/+5", "above_valence_band_eV": 1.34, "below_conduction_band_eV": 4.38}, {"charges": "+5/+1", "above_valence_band_eV": 3.28, "below_conduction_band_eV": 2.44}, {"charges": "+1/-1", "above_valence_band_eV": 4.79, "below_conduction_band_eV": 0.93}]}}}, "agreement": "The functionals r²SCAN, HSE06 and DD-RSH-CAM agree that this defect can turn positive (a donor level) or negative (an acceptor level), but not on its charges: in r²SCAN it is stable at a charge of +7, +5, +1, 0 and −1; in HSE06 and DD-RSH-CAM at +7, +5, +1 and −1. A level counts here however deep it is, and needn't dope the crystal. Further charges may be stable in HSE06 and DD-RSH-CAM. Of the levels that can be compared, (+7/+5) differs most: r²SCAN, HSE06 and DD-RSH-CAM put it 2%, 5% and 23% of the way up their gaps, and differ by 21% of the gap. Levels that aren't settled in r²SCAN are left out of this comparison, and may differ more. These results aren't independent: they share the structures that were supplied, the hybrids otherwise start from r²SCAN's structures and spins, or from each other's, and try no other charge, and r²SCAN takes HSE06's band edges.", "formation_energy_from_the_elements_in_mid_gap": {"about": "The guest comes from its element at 0 K, and any atom that it replaces returns to its own, so no compound limits their chemical potentials. The Fermi level is in the middle of HSE06's gap, and each method has its own lowest charge there. The elements have r²SCAN's structures and magnetic orders in each method, but for weak moments and moves worth under 0.05 eV, and any change that r²SCAN found in a larger supercell is added in each. Unless it's noted otherwise, the r²SCAN and rev-vdW-DF2 values are VASP's, shifted by our DFT code's difference from it on single points in r²SCAN. The HSE06 value comes from the same code and supercells as its levels, with no dispersion forces. The rev-vdW-DF2 value comes from single points in VASP on r²SCAN's structures and spins, at each charge within 0.5 eV of the lowest in r²SCAN. HSE06's and rev-vdW-DF2's formation energies haven't been checked against measurements. The charge in mid-gap is +1 in r²SCAN, +5 in HSE06, +5 in rev-vdW-DF2.", "r²SCAN": {"program": "VASP, shifted towards our DFT code", "charge": 1, "energy_eV": 5.94}, "HSE06": {"program": "our DFT code", "charge": 5, "energy_eV": 5.52, "by_charge_with_fermi_level_at_valence_band_top_eV": {"+7": -5.44, "+5": -5.0, "+1": 3.67, "−1": 11.0}}, "rev-vdW-DF2": {"program": "VASP, shifted towards our DFT code", "charge": 5, "energy_eV": 5.73}, "agreement": {"on_the_sign": "they agree", "spread_eV": 0.42, "spread_as_percent_of_the_mean_size": 7}}, "explaining_quantities": {"about": "These are for the first supercell, and the charges that came out stable, except those whose energy is only an estimate. Each functional relaxes from the last one's structure, and stops once it's predicted to gain under 8 meV more (16 in r²SCAN, after its first step), so distances may be a few hundredths of an Å off its own minimum, or still the last one's. One k-point can split bonds that should be equal, by as much as 6% for a soft centre in a narrow gap, and so a splitting of that size doesn't show a real distortion. A guest's move off its site may be false too. Orbitals are Kohn–Sham ones at the supercell's one k-point, which misses the band edges, and count from that functional's own valence-band top with no correction for the cell's charge, so they aren't transition levels. The nearest atoms needn't all be bonded.", "host_band_edges_on_r²SCAN's_structure_with_the_mean_potentials_aligned": {"r²SCAN": {"valence_band_top_eV": 0.0, "conduction_band_bottom_eV": 3.0}, "HSE06": {"valence_band_top_eV": -0.86, "conduction_band_bottom_eV": 3.34}}, "host_static_permittivity_in_r²SCAN_principal_values": [10.1, 10.5, 12.4], "r²SCAN": {"moments_and_shares": "within VASP's atomic spheres", "nearest_atoms_of_the_replaced_atom_Å": {"Ga": [1.84, 1.84, 1.94]}, "by_charge": {"+7": {"nearest_atoms_Å": {"O": [1.73, 1.79, 1.8, 1.8, 1.81]}, "guest_off_its_site_Å": 2.45, "largest_move_of_a_host_atom_Å": 1.55, "the_cell's_moment_μB": 0, "highest_filled_orbital": {"eV": 0.03, "percent_on_the_guest": 0}, "lowest_empty_orbital": {"eV": 3.09, "percent_on_the_guest": 13}}, "+5": {"nearest_atoms_Å": {"O": [1.79, 1.82, 1.83]}, "guest_off_its_site_Å": 1.46, "largest_move_of_a_host_atom_Å": 2.32, "the_cell's_moment_μB": 0, "highest_filled_orbital": {"eV": 0.0, "percent_on_the_guest": 0}, "lowest_empty_orbital": {"eV": 3.64, "percent_on_the_guest": 2}}, "+1": {"nearest_atoms_Å": {"O": [1.97], "Ga": [2.26, 2.28, 2.3]}, "guest_off_its_site_Å": 0.39, "largest_move_of_a_host_atom_Å": 0.46, "the_cell's_moment_μB": 0, "highest_filled_orbital": {"eV": 0.75, "percent_on_the_guest": 27}, "lowest_empty_orbital": {"eV": 3.85, "percent_on_the_guest": 12}}, "0": {"nearest_atoms_Å": {"Ga": [2.22, 2.24, 2.24], "O": [2.58]}, "guest_off_its_site_Å": 0.22, "largest_move_of_a_host_atom_Å": 0.41, "percent_of_the_trapped_carrier_on_the_guest": 50}, "-1": {"nearest_atoms_Å": {"Ga": [2.24, 2.25, 2.25, 2.79], "O": [2.73, 2.75, 2.75]}, "guest_off_its_site_Å": 0.63, "largest_move_of_a_host_atom_Å": 0.53, "the_cell's_moment_μB": 0, "highest_filled_orbital": {"eV": 1.99, "percent_on_the_guest": 38}, "lowest_empty_orbital": {"eV": 3.98, "percent_on_the_guest": 2}}}}, "HSE06": {"moments_and_shares": "Hirshfeld's and Voronoi's, in our DFT code", "nearest_atoms_of_the_replaced_atom_Å": {"Ga": [1.84, 1.84, 1.94]}, "by_charge": {"+7": {"nearest_atoms_Å": {"O": [1.71, 1.78, 1.78, 1.79, 1.8]}, "guest_off_its_site_Å": 2.45, "largest_move_of_a_host_atom_Å": 1.55, "the_cell's_moment_μB": 0, "highest_filled_orbital": {"eV": 0.01, "percent_on_the_guest": 0}, "lowest_empty_orbital": {"eV": 4.43, "percent_on_the_guest": 9}}, "+5": {"nearest_atoms_Å": {"O": [1.78, 1.79, 1.81]}, "guest_off_its_site_Å": 1.5, "largest_move_of_a_host_atom_Å": 2.37, "the_cell's_moment_μB": 0, "highest_filled_orbital": {"eV": -0.01, "percent_on_the_guest": 0}, "lowest_empty_orbital": {"eV": 4.89, "percent_on_the_guest": 2}}, "+1": {"nearest_atoms_Å": {"O": [1.92], "Ga": [2.26, 2.28, 2.28]}, "guest_off_its_site_Å": 0.44, "largest_move_of_a_host_atom_Å": 0.48, "the_cell's_moment_μB": 0, "highest_filled_orbital": {"eV": 1.01, "percent_on_the_guest": 33}, "lowest_empty_orbital": {"eV": 5.09, "percent_on_the_guest": 6}}, "-1": {"nearest_atoms_Å": {"Ga": [2.23, 2.24, 2.25], "O": [2.74, 2.75, 2.77]}, "guest_off_its_site_Å": 0.62, "largest_move_of_a_host_atom_Å": 0.56, "the_cell's_moment_μB": 0, "highest_filled_orbital": {"eV": 2.51, "percent_on_the_guest": 44}, "lowest_empty_orbital": {"eV": 5.19, "percent_on_the_guest": 1}}}}, "DD-RSH-CAM": {"moments_and_shares": "Hirshfeld's and Voronoi's, in our DFT code", "nearest_atoms_of_the_replaced_atom_Å": {"Ga": [1.83, 1.83, 1.94]}, "by_charge": {"+7": {"nearest_atoms_Å": {"O": [1.7, 1.77, 1.77, 1.79, 1.79]}, "guest_off_its_site_Å": 2.44, "largest_move_of_a_host_atom_Å": 1.57, "the_cell's_moment_μB": 0, "highest_filled_orbital": {"eV": 0.02, "percent_on_the_guest": 0}, "lowest_empty_orbital": {"eV": 6.03, "percent_on_the_guest": 6}}, "+5": {"nearest_atoms_Å": {"O": [1.77, 1.77, 1.8]}, "guest_off_its_site_Å": 1.56, "largest_move_of_a_host_atom_Å": 2.42, "the_cell's_moment_μB": 0, "highest_filled_orbital": {"eV": 0.1, "percent_on_the_guest": 28}, "lowest_empty_orbital": {"eV": 6.47, "percent_on_the_guest": 2}}, "+1": {"nearest_atoms_Å": {"O": [1.88], "Ga": [2.29, 2.29, 2.3]}, "guest_off_its_site_Å": 0.48, "largest_move_of_a_host_atom_Å": 0.46, "the_cell's_moment_μB": 0, "highest_filled_orbital": {"eV": 1.49, "percent_on_the_guest": 40}, "lowest_empty_orbital": {"eV": 6.65, "percent_on_the_guest": 4}}, "-1": {"nearest_atoms_Å": {"Ga": [2.24, 2.25, 2.26], "O": [2.72, 2.77, 2.79]}, "guest_off_its_site_Å": 0.61, "largest_move_of_a_host_atom_Å": 0.59, "the_cell's_moment_μB": 0, "highest_filled_orbital": {"eV": 3.06, "percent_on_the_guest": 46}, "lowest_empty_orbital": {"eV": 6.75, "percent_on_the_guest": 1}}}}}, "structure": {"host": {"relaxed_in": "r²SCAN", "relaxed_by": "our DFT code", "cell": {"a": 12.256, "b": 3.04, "c": 5.809, "beta": 103.81}, "sites": [["Ga", "4i", 0.0905, 0, 0.2948], ["Ga", "4i", 0.3413, 0, 0.1856], ["O", "4i", 0.1642, 0, 0.6091], ["O", "4i", 0.1733, 0, 0.0635], ["O", "4i", 0.4963, 0, 0.7562]], "starting_structure": "a measured one from the Crystallography Open Database"}, "defect_in_r²SCAN": {"supercell_vectors_Å": [[7.517, 1.52, -5.638], [-6.128, 7.599, -0.002], [4.74, 7.599, 5.643]], "the_16_nearest_atoms_from_the_guest_by_charge_Å": {"+7": [["O", -0.3, 1.23, 1.18], ["O", 0.31, 1.02, -1.44], ["O", 1.77, -0.29, 0.08], ["O", -0.24, -1.58, 0.82], ["O", -1.71, -0.22, -0.55], ["Ga", -2.37, 1.38, 0.95], ["Ga", 2.21, -0.33, 1.91], ["Ga", 2.34, 1.27, -1.38], ["Ga", -2.24, -1.82, 0.9], ["Ga", -1.99, -0.25, -2.4], ["O", -2.55, -0.24, 1.94], ["Ga", 0.85, 2.76, 1.45], ["Ga", -0.66, 2.67, -1.83], ["O", 2.11, 2.65, 0.08], ["O", 1.11, -0.25, 3.26], ["O", -2.03, 2.74, -0.55]], "+5": [["O", 0.85, 1.55, 0.28], ["O", -0.77, 0.59, -1.54], ["O", -1.48, 0.55, 0.93], ["Ga", -1.57, 2.15, -0.48], ["O", 0.22, -1.14, 2.83], ["O", 1.49, -1.14, -2.52], ["O", 3.1, 0.23, -0.6], ["O", 2.58, 0.21, 1.93], ["Ga", 2.93, -1.26, 0.57], ["Ga", -0.96, -3.14, -0.28], ["Ga", 2.8, 1.72, 0.61], ["O", -3.08, -1.19, -0.56], ["O", -1.61, -2.64, 1.35], ["Ga", -0.3, -1.24, -3.13], ["O", -0.74, -2.7, -1.98], ["Ga", 0.59, 3.39, -0.09]], "+1": [["O", -0.41, 0.01, 1.93], ["Ga", -1.21, -1.76, -0.73], ["Ga", -1.21, 1.78, -0.74], ["Ga", 2.3, 0.02, -0.18], ["O", 1.87, 1.62, 1.36], ["O", 1.87, -1.62, 1.38], ["O", -2.43, -1.57, 0.67], ["O", -2.43, 1.58, 0.67], ["O", 0.73, 0.01, -3.02], ["Ga", 0.52, -1.58, 2.63], ["Ga", 0.54, 1.59, 2.63], ["O", 2.44, -1.57, -1.24], ["O", 0.0, -3.13, -0.42], ["O", 2.43, 1.61, -1.26], ["O", 0.01, 3.14, -0.46], ["Ga", -2.59, 0.01, 2.01]], "0": [["Ga", -1.24, -1.75, -0.57], ["Ga", -1.25, 1.77, -0.58], ["Ga", 2.24, 0.01, -0.05], ["O", -0.6, 0.0, 2.51], ["O", 1.79, 1.63, 1.54], ["O", 1.79, -1.63, 1.56], ["O", -2.47, 1.58, 0.83], ["O", -2.47, -1.59, 0.83], ["O", 0.72, 0.01, -2.99], ["O", 2.41, -1.61, -1.09], ["O", 2.41, 1.62, -1.1], ["O", -0.05, -3.14, -0.25], ["O", -0.05, 3.16, -0.29], ["Ga", 0.42, -1.54, 2.8], ["Ga", 0.43, 1.54, 2.8], ["O", -1.64, -1.57, -2.35]], "-1": [["Ga", 2.14, -0.01, -0.65], ["Ga", -1.22, -1.65, -0.92], ["Ga", -1.22, 1.64, -0.93], ["O", 1.69, 1.76, 1.23], ["O", -0.9, -0.04, 2.6], ["O", 1.68, -1.79, 1.25], ["Ga", 0.25, 1.44, 2.37], ["Ga", 0.24, -1.51, 2.4], ["O", -2.56, 1.54, 0.42], ["O", -2.56, -1.6, 0.44], ["O", -0.14, -3.14, -0.62], ["O", -0.14, 3.13, -0.69], ["O", 2.32, 1.66, -1.54], ["O", 2.32, -1.68, -1.53], ["Ga", -2.69, -0.02, 1.84], ["O", 0.65, -0.01, -3.41]]}}}, "notes": {"on all the methods": ["Charges from +7 to −1 were calculated, in a supercell of 80 atoms whose images lie 9.5 Å apart. There, at one mean-value k-point, away from Γ, VASP relaxed 323 defect structures with PBEsol, and then, with r²SCAN, the best at each charge that the defect held. A relaxation stops, often at its first step in the second functional, once it is predicted to gain under 4 meV more in the first or 8 meV in the second (16 after its first step), and that gain is counted. One that runs out of steps may have up to 50 meV left. The size correction (after Kumagai and Oba) uses a static permittivity of 10.1 to 12.5 by axis. Of the structures in PBEsol, 100 began from random distortions on the reported site, at charges of +7, +6, +5, +4, +3, +2, +1, 0 and −1, and 22 of these came to no usable end. Where PBEsol left other forms near the best there, the lowest few were relaxed in r²SCAN too. Last, 23 in PBEsol began from the best structure of a nearby charge. That stage, with its finds carried to nearby charges, lowered the first supercell's own state by 0.51 eV at +5 and 0.48 eV at +3. Since the first supercell's size can decide between close structures, one more of them, at a charge of +7, was relaxed in r²SCAN in a larger one too. No clearly lower state came of that. After all that, one more structure on the reported site was supplied, since earlier runs suggested a lower state or a further stable charge. At +5 there was one that this study's own search had found and set aside, since atoms that it pushes outwards end in the far half of the first supercell. That one was relaxed in r²SCAN in the first supercell and, if it was sound there, in the larger one, which decides. At +5 it gave no clearly lower state that is counted in r²SCAN. A form that had been set aside was also relaxed in PBEsol at any nearby charges that the defect held, and was supplied there only if it then seemed likely to win. Each of three sites of O had its own search through the charges. The numbers here are for the site O3, on which the defect costs least in r²SCAN, to within 0.05 eV, at a charge of +1.", "The levels on the other sites are only for information, and are from r²SCAN's energies in the first supercell, counted from HSE06's valence-band top. On O1 it costs 0.60 eV less in mid-gap, and has (+5/+1) at 2.34 eV; (+1/0) at 2.75 eV; (0/−1) at 2.88 eV. On O2 it costs 0.49 eV more in mid-gap, and has (+3/+2) at 2.61 eV; (+2/0) at 2.74 eV; (0/−1) at 2.97 eV.", "At a charge of +7 it has moved so far that it is really an interstitial beside a vacancy.", "Only the nearest neighbours are listed, so longer bonds may be left out.", "An element's sites are numbered in the order in which the structure lists them.", "Every value leaves out spin–orbit coupling, which in r²SCAN hardly changes the host's gap.", "The host was relaxed with its symmetry kept. On a coarser k-mesh that both codes took, VASP's gap with the supercell's PAW files differs from our DFT code's in HSE06 by −0.022 eV (−0.5%), and in DD-RSH-CAM by −0.020 eV (−0.4%).", "DD-RSH-CAM's share of exact exchange comes from the electronic permittivity in r²SCAN, and wasn't made self-consistent. Fitted to the screening in the random-phase approximation on r²SCAN's bands, its inverse range is 1.48 Å⁻¹.", "The search can still miss a lower structure. In 91 settled defects of a random sample, twelve further random starting structures at each charge that they held lowered the least energy at some Fermi level by over 0.1 eV in 11, in r²SCAN's first supercell. The median of those falls was 0.4 eV (17% of the gap), and the largest 1.9 eV. Counting unstable charges too, 27 of 424 states fell by over 0.1 eV. This record's values include no such further random structures.", "At a charge of +3, the stage with random starts replaced the search's earlier state, for a gain of under 0.5 eV. That earlier state didn't go on to any larger supercell or hybrid, where it could be the lower. ", "To scale any error here, 0.1 eV is 2.4% of this crystal's gap in HSE06. The tests and other runs of ours that the methods' notes cite mostly used earlier builds of the programs."], "on r²SCAN": ["Aligned by the mean electrostatic potential, HSE06's valence-band top lies 0.86 eV below r²SCAN's, and its conduction-band bottom 0.34 eV above r²SCAN's, whose gap is 3.00 eV with the supercell's settings. Unless it is said below, a deep level stays put while those edges move, so its depth changes by that edge's shift.", "With r²SCAN, VASP also relaxed the states that are stable or nearly so in a larger supercell, of 160 atoms whose images lie 12.2 Å apart, and corrected them likewise. That changed their energies by +0.69 eV at +7, +0.56 eV at +6, −0.34 eV at +5, +0.05 eV at +4, −0.09 eV at +3, 0.00 eV at +2, +0.01 eV at +1, −0.02 eV at 0 with the electron trapped and −0.08 eV at −1. The results include those changes, while the structures are the first cell's. Any other charge takes the change of the nearest one that was repeated without a trapped carrier. Counting from the valence-band top, the first cell alone gave (+7/+5) at 0.58 eV; (+5/+1) at 1.99 eV; (+1/0) at 3.19 eV; (0/−1) unsettled at 4.09 eV. A still larger cell might move (+7/+5) by up to as much again, either way.", "The level (+7/+5) takes more than one electron at once (negative U), and there the charge +6 lies 1.02 eV higher. The level (+5/+1) takes more than one electron at once (negative U), and there the charge +4 lies 1.16 eV higher, +3 lies 0.17 eV higher and +2 lies 0.68 eV higher. At the level (+1/0) the electron is localised on a single As (one with 1 O neighbour). Its energy is taken from the orbital that it fills, in the distorted cell with that orbital empty, since r²SCAN would spread it out, and moves with the conduction-band bottom from r²SCAN to HSE06. The level (0/−1) isn't settled, since if the localised electron comes out too deep, it comes out too near the conduction band. The crossing (+1/−1) doesn't depend on that, and lies 3.60 eV above the valence-band top.", "At a charge of −1, it has 3 Ga at 2.24 Å, where O had 3 Ga at 1.84 to 1.94 Å, and lies 0.6 Å off the site. At a charge of +1, it has 1 O at 1.97 Å and 3 Ga at 2.26 to 2.30 Å, where O had 3 Ga at 1.84 to 1.94 Å, and lies 0.4 Å off the site. At a charge of +5, it has 3 O at 1.79 to 1.83 Å, where O had 3 Ga at 1.84 to 1.94 Å (of which 3 Ga are now 2.71 to 3.29 Å away), and lies 1.5 Å off the site, and one Ga atom has moved 2.3 Å away from the defect's site. At a charge of +7, it has 5 O at 1.73 to 1.81 Å, where O had 3 Ga at 1.84 to 1.94 Å (of which 3 Ga are now 3.12 to 4.44 Å away), and lies 2.5 Å off the site, and 2 Ga atoms have moved 1.4 to 1.5 Å off their sites. At a charge of 0 the defect has the localised electron. 50% of its orbital is on one As, with 17% on one O nearby. The As's bond to O, of 1.97 Å, lengthens by 0.61 Å. A bond breaks between one As and one O, which part from 1.97 to 2.58 Å.", "At a charge of +3 it or the atoms near it can rearrange, but the best such structure that was found misses being stable by 0.17 eV where it comes nearest: it has 2 O at 1.89 Å, where O had 3 Ga at 1.84 to 1.94 Å (of which 3 Ga are now 2.39 to 2.86 Å away), and lies 1.1 Å off the site, and one Ga atom has moved 1.9 Å away from the defect's site.", "That near the valence-band top, and at so high a charge, (+7/+5) may not lie in the gap at all, given the error of the correction for the cell's size. At a charge of +7 the correction for the cell's size is 7.8 eV. It takes the charge as a point, and hasn't been tested here at so high a charge, so what rests on that state is less sure than usual.", "These further numbers aren't settled. The distortion that traps the electron costs 1.44 eV, so that its light would peak at 1.73 eV.", "These numbers aren't settled, and are only for information. Counted from the valence-band top, the runs put the level (0/−1) at 4.03 eV.", "With the Fermi level at the valence-band top, the formation energy is −6.40 eV at a charge of +6 and −4.12 eV at +4. By these runs those charges are never stable.", "O₂ is taken as no richer than at 1000 K and 1 bar, and all else is at 0 K. With the Fermi level less than 1.47 eV above the valence-band top its energy is below zero, so it would form until it had pushed the Fermi level back.", "The size correction reaches 7.8 eV in the first supercell, so the energy at a charge of +7, +5 and +3 is less sure. The level (+7/+5) lies inside r²SCAN's own valence band, and would leave the gap if it moved with that edge to HSE06's. By this method, the last hole at a charge of +7 is bound hardly more deeply, if at all, than one that traps itself in the perfect crystal, which gains 0.68 eV with its self-interaction avoided. So it may belong or pass to the host, and that charge may not be stable. HSE06 often makes so wide a gap too narrow, by a few tenths of an eV or, in the widest, by over 2 eV, so levels may lie further from one edge or both than is given, and one just inside the true gap may be missed. The edges' error also passes into the formation energies of charged states, and of those with a shallow or localised carrier.", "The chemical potentials rest on energies at 0 K in r²SCAN, by our DFT code, of the elements, the host and any competing phases, each relaxed within its symmetry and searched for lower magnetic states in small cells. Those phases were picked from lists of known and predicted crystals by earlier calculations and learned potentials' estimates, so one may have been missed. Unmeasured cells that seem to be only the host with a little of the guest weren't counted."], "on HSE06": ["Our DFT code then relaxed the perfect cell and eleven of the defect's structures in HSE06, on the same lattice. The perfect cell's atoms moved by up to 0.02 Å, which gained 0.03 eV, and the defect's structures were given the same moves beforehand. The valence-band top and the gap of 4.21 eV are HSE06's by our DFT code for the crystal's own cell, whose atoms were relaxed likewise, but on a k-mesh and with its symmetry kept. That widened the gap by 0.01 eV.", "At each structure's end our DFT code searched for a lower electronic state, with the net spin free. The atoms were held in that search, so it can miss a state that is lower only once they have moved. For the states that count it found none more than 0.03 eV lower.", "Last, this hybrid relaxed the defect straight from each supplied structure. At +5 that gave no clearly lower state that is counted.", "With r²SCAN, VASP also relaxed the states that are stable or nearly so in a larger supercell, of 160 atoms whose images lie 12.2 Å apart, and corrected them likewise. That changed their energies by +0.69 eV at +7, +0.56 eV at +6, −0.34 eV at +5, +0.05 eV at +4, −0.09 eV at +3, 0.00 eV at +2, +0.01 eV at +1, −0.02 eV at 0 and −0.08 eV at −1. HSE06 wasn't run in that cell, and its energies at those charges are given the same changes. A still larger cell might move a level by up to as much again, either way. Any other charge takes the change of the nearest one that was repeated without a trapped carrier. Where its own electron is spread and not trapped, that state takes the change of the one without it.", "As the Fermi level rises through the gap, the defect's charge goes from +7 to +5, then +1, then −1. (+7/+5) lies 0.22 eV above the valence-band top and 3.98 eV below the conduction-band bottom. It takes more than one electron at once (negative U), and there the charge +6 lies 1.00 eV higher. (+5/+1) lies 2.17 eV above the valence-band top and 2.04 eV below the conduction-band bottom. It takes more than one electron at once (negative U), and there the charge +4 lies 1.19 eV higher, +3 lies 0.30 eV higher and +2 lies 0.85 eV higher. (+1/−1) lies 3.66 eV above the valence-band top and 0.54 eV below the conduction-band bottom. It takes more than one electron at once, but there the charge 0 lies 0.05 eV higher, so near that a negative U isn't shown.", "Counting from the valence-band top, the study from r²SCAN's energies, in HSE06's gap of 4.20 eV on r²SCAN's structure, has (+7/+5) at 0.06 eV; (+5/+1) at 2.08 eV; (+1/0) at 3.16 eV; (0/−1) unsettled at 4.03 eV. That study's energy at a charge of 0 isn't plain r²SCAN's, whose self-interaction tends to spread a carrier. The trapped electron's energy is taken from its orbital, as calculated in the same structure without that carrier.", "At a charge of −1, it has 3 Ga at 2.24 Å, where O had 3 Ga at 1.83 to 1.94 Å, and lies 0.6 Å off the site. At a charge of +1, it has 1 O at 1.92 Å and 3 Ga at 2.27 Å, where O had 3 Ga at 1.83 to 1.94 Å, and lies 0.4 Å off the site. At a charge of +5, it has 3 O at 1.78 to 1.81 Å, where O had 3 Ga at 1.83 to 1.94 Å (of which 3 Ga are now 2.70 to 3.35 Å away), and lies 1.5 Å off the site, and one Ga atom has moved 2.4 Å away from the defect's site. At a charge of +7, it has 5 O at 1.71 to 1.80 Å, where O had 3 Ga at 1.83 to 1.94 Å (of which 3 Ga are now 3.13 to 4.44 Å away), and lies 2.4 Å off the site, and 2 Ga atoms have moved 1.4 to 1.6 Å off their sites.", "At a charge of +3 it can rearrange, but the best such structure that was found misses being stable by 0.30 eV where it comes nearest: it has 2 O at 1.86 Å, where O had 3 Ga at 1.83 to 1.94 Å (of which 3 Ga are now 2.37 to 2.89 Å away), and lies 1.1 Å off the site, and one Ga atom has moved 2.0 Å away from the defect's site.", "The defect's own relaxation in HSE06 gained 0.08 eV at +7, 0.08 eV at +6, 0.09 eV at +5, 0.25 eV at +4, 0.06 eV at +3, 0.05 eV at +2, 0.06 eV at +1, 0.08 eV at 0 and 0.03 eV at −1. With self-interaction taken out, the study in r²SCAN traps an electron 1.03 eV from the conduction-band bottom, at a charge of 0. Methods can differ by half an eV or more on such a carrier, even on one structure.", "The following capture's numbers are only for information, and aren't settled, since one of its two states isn't counted as stable. At a charge of −1 the defect can capture a hole from the valence-band top, which frees 3.62 eV. The atoms then move, by 4.8 amu^½ Å in mass-weighted distance, and give 1.30 eV to phonons, so the emission peaks at 2.32 eV. Of that relaxation, 0.35 eV is the correction for the cell's size, mostly for the ions' polarisation beyond it. The motion and its forces are only those within the cell. By the forces that set off that motion, the phonons' mean energy is 45 meV, and so the Huang–Rhys factor is 29. That makes the band 0.57 eV wide at half its height in the cold, and 0.68 eV at 300 K. The two states' parabolas cross 1.0 eV up, which is the classical barrier to capture without light. Any error in HSE06's gap passes into these energies. This capture is at the level (0/−1), 3.62 eV above the valence-band top and 0.59 eV below the conduction-band bottom. That isn't among the levels above, since the state at a charge of 0 misses being stable by 0.05 eV where it comes nearest. In that state, with one unpaired electron and 58% of the atoms' spin on one As, it has 3 Ga at 2.24 Å and 1 O at 2.58 Å, where O had 3 Ga at 1.83 to 1.94 Å, and lies 0.3 Å off the site.", "That near the valence-band top, and at so high a charge, (+7/+5) may not lie in the gap at all, given the error of the correction for the cell's size. At a charge of +7 the correction for the cell's size is 6.4 eV. It takes the charge as a point, and hasn't been tested here at so high a charge, so what rests on that state is less sure than usual.", "In the study in r²SCAN, the last hole at a charge of +7 is bound hardly more deeply, if at all, than one that traps itself in the perfect crystal, which gains 0.68 eV with its self-interaction avoided. So it may belong or pass to the host, and that charge may not be stable. HSE06 often makes so wide a gap too narrow, by a few tenths of an eV or, in the widest, by over 2 eV, so levels may lie further from one edge or both than is given, and one just inside the true gap may be missed."], "on DD-RSH-CAM": ["Our DFT code then relaxed the perfect cell and eleven of the defect's structures in DD-RSH-CAM, on the same lattice. The perfect cell's atoms moved by up to 0.06 Å, which gained 0.18 eV, and the defect's structures were given the same moves beforehand. The valence-band top and the gap of 5.72 eV are DD-RSH-CAM's by our DFT code for the crystal's own cell, whose atoms were relaxed likewise, but on a k-mesh and with its symmetry kept. That widened the gap by 0.04 eV. DD-RSH-CAM's share of exact exchange falls from 100% at short range to 26% at long range, which is the inverse of the crystal's electronic permittivity, and is half way between at 0.3 Å.", "At each structure's end our DFT code searched for a lower electronic state, with the net spin free. The atoms were held in that search, so it can miss a state that is lower only once they have moved. For the states that count it found none more than 0.03 eV lower.", "Last, this hybrid relaxed the defect straight from each supplied structure. At +5 that gave no clearly lower state that is counted.", "With r²SCAN, VASP also relaxed the states that are stable or nearly so in a larger supercell, of 160 atoms whose images lie 12.2 Å apart, and corrected them likewise. That changed their energies by +0.69 eV at +7, +0.56 eV at +6, −0.34 eV at +5, +0.05 eV at +4, −0.09 eV at +3, 0.00 eV at +2, +0.01 eV at +1, −0.02 eV at 0 and −0.08 eV at −1. DD-RSH-CAM wasn't run in that cell, and its energies at those charges are given the same changes. A still larger cell might move a level by up to as much again, either way. Any other charge takes the change of the nearest one that was repeated without a trapped carrier. Where its own electron is spread and not trapped, that state takes the change of the one without it.", "As the Fermi level rises through the gap, the defect's charge goes from +7 to +5, then +1, then −1. (+7/+5) lies 1.34 eV above the valence-band top and 4.38 eV below the conduction-band bottom. It takes more than one electron at once (negative U), and there the charge +6 lies 1.12 eV higher. (+5/+1) lies 3.28 eV above the valence-band top and 2.44 eV below the conduction-band bottom. It takes more than one electron at once (negative U), and there the charge +4 lies 1.38 eV higher, +3 lies 0.44 eV higher and +2 lies 0.97 eV higher. (+1/−1) lies 4.79 eV above the valence-band top and 0.93 eV below the conduction-band bottom. It takes more than one electron at once, but there the charge 0 lies 0.04 eV higher, so near that a negative U isn't shown.", "Counting from the valence-band top, the study from r²SCAN's energies, in HSE06's gap of 4.2 eV, has (+7/+5) at 0.06 eV; (+5/+1) at 2.08 eV; (+1/0) at 3.16 eV; (0/−1) unsettled at 4.03 eV. That puts (+7/+5) 4.13 eV, (+5/+1) 2.12 eV and (+1/0) 1.03 eV below HSE06's conduction-band bottom. That study's energy at a charge of 0 isn't plain r²SCAN's, whose self-interaction tends to spread a carrier. The trapped electron's energy is taken from its orbital, as calculated in the same structure without that carrier.", "At a charge of −1, it has 3 Ga at 2.25 Å and 1 O at 2.72 Å, where O had 3 Ga at 1.83 to 1.94 Å and 1 O at 2.79 Å, and lies 0.6 Å off the site. At a charge of +1, it has 1 O at 1.88 Å and 2 Ga at 2.29 Å, where O had 3 Ga at 1.83 to 1.94 Å (of which 1 Ga is now 2.30 Å away), and lies 0.5 Å off the site. At a charge of +5, it has 3 O at 1.77 to 1.80 Å, where O had 3 Ga at 1.83 to 1.94 Å (of which 3 Ga are now 2.69 to 3.42 Å away), and lies 1.6 Å off the site, and one Ga atom has moved 2.4 Å away from the defect's site. At a charge of +7, it has 5 O at 1.70 to 1.79 Å, where O had 3 Ga at 1.83 to 1.94 Å (of which 3 Ga are now 3.16 to 4.46 Å away), and lies 2.4 Å off the site, and 2 Ga atoms have moved 1.5 to 1.6 Å off their sites.", "At a charge of +3 it can rearrange, but the best such structure that was found misses being stable by 0.44 eV where it comes nearest: it has 2 O at 1.83 to 1.85 Å, where O had 3 Ga at 1.83 to 1.94 Å (of which 3 Ga are now 2.40 to 2.93 Å away), and lies 1.1 Å off the site, and one Ga atom has moved 2.0 Å away from the defect's site.", "The defect's own relaxation in DD-RSH-CAM gained 0.39 eV at +7, 0.37 eV at +6, 0.35 eV at +5, 0.46 eV at +4, 0.19 eV at +3, 0.14 eV at +2, 0.13 eV at +1, 0.13 eV at 0 and 0.07 eV at −1. With self-interaction taken out, the study in r²SCAN traps an electron 1.03 eV from the conduction-band bottom, at a charge of 0. Methods can differ by half an eV or more on such a carrier, even on one structure.", "The following capture's numbers are only for information, and aren't settled, since one of its two states isn't counted as stable. At a charge of −1 the defect can capture a hole from the valence-band top, which frees 4.75 eV. The atoms then move, by 4.4 amu^½ Å in mass-weighted distance, and give 1.36 eV to phonons, so the emission peaks at 3.39 eV. Of that relaxation, 0.36 eV is the correction for the cell's size, mostly for the ions' polarisation beyond it. The motion and its forces are only those within the cell. By the forces that set off that motion, the phonons' mean energy is 48 meV, and so the Huang–Rhys factor is 29. That makes the band 0.60 eV wide at half its height in the cold, and 0.70 eV at 300 K. The two states' parabolas cross 2.1 eV up, which is the classical barrier to capture without light. Any error in DD-RSH-CAM's gap passes into these energies. This capture is at the level (0/−1), 4.75 eV above the valence-band top and 0.98 eV below the conduction-band bottom. That isn't among the levels above, since the state at a charge of 0 misses being stable by 0.04 eV where it comes nearest. In that state, with one unpaired electron and 59% of the atoms' spin on one As, it has 3 Ga at 2.25 Å and 1 O at 2.55 Å, where O had 3 Ga at 1.83 to 1.94 Å, and lies 0.3 Å off the site.", "At a charge of +7 the correction for the cell's size is 6.4 eV. It takes the charge as a point, and hasn't been tested here at so high a charge, so what rests on that state is less sure than usual.", "In the study in r²SCAN, the last hole at a charge of +7 is bound hardly more deeply, if at all, than one that traps itself in the perfect crystal, which gains 0.68 eV with its self-interaction avoided. So it may belong or pass to the host, and that charge may not be stable. In our tests on oxides of Zn, Cd or main-group metals, DD-RSH-CAM's gap was usually wider than the measured one, in nine of them by 0.7 eV on average. So this gap may be too wide, and levels may lie nearer one edge or both than is given."]}, "run_times": ["HSE06 single point, with a search for lower states, in our DFT code, 2 runs (80 atoms): 228 to 407 s each on 8 vCPUs (AMD EPYC).", "HSE06 relaxation, with a search for lower states, in our DFT code, 12 runs (80 atoms): 163 to 3,456 s each on 8 vCPUs (AMD EPYC, Intel Xeon).", "HSE06 band edges of the host in our DFT code (10 atoms): 18 s on 16 vCPUs (AMD EPYC).", "HSE06 relaxation of the host's own cell in our DFT code (10 atoms): 97 s on 8 vCPUs (Intel Xeon).", "HSE06 band edges of the host in our DFT code (10 atoms): 29 s on 8 vCPUs (AMD EPYC).", "DD-RSH-CAM single point, with a search for lower states, in our DFT code, 2 runs (80 atoms): 378 to 657 s each on 8 vCPUs (AMD EPYC).", "DD-RSH-CAM relaxation, with a search for lower states, in our DFT code, 12 runs (80 atoms): 300 to 6,541 s each on 8 vCPUs (AMD EPYC, Intel Xeon).", "DD-RSH-CAM band edges of the host in our DFT code (10 atoms): 24 s on 16 vCPUs (AMD EPYC).", "DD-RSH-CAM relaxation of the host's own cell in our DFT code (10 atoms): 240 s on 8 vCPUs (Intel Xeon).", "DD-RSH-CAM band edges of the host in our DFT code (10 atoms): 210 s on 8 vCPUs (Intel Xeon).", "DD-RSH-CAM relaxation, with a search for lower states, in our DFT code (80 atoms): 21 s on one H100.", "HSE06 single point of a reference in our DFT code, 2 runs (2 atoms): 10 to 57 s each on 8 vCPUs (AMD EPYC).", "r²SCAN single point, with a search for lower states, in our DFT code, 6 runs (80 atoms): 55 to 167 s each on 8 vCPUs (AMD EPYC, Intel Xeon).", "r²SCAN single point of a reference in our DFT code, 2 runs (2 atoms): 6 to 9 s each on 8 vCPUs (AMD EPYC)."]}